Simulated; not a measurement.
{"step": "IrH* → Ir* + H*", "face": "IrAl(110)", "about": "Part of a network of reactions for the thermal atomic layer deposition of IrAl on itself. The slab was cut from the crystal at rev-vdW-DF2's lattice (a = 3.006 Å), and is 6.5 Å thick, with its lowest 50% of atoms held and Al and Ir outermost. In rev-vdW-DF2 it had the lowest surface energy, by only 1 to 3%, of 8 endings of 5 low-index faces that aren't polar, each in its smallest cell, at chemical potentials midway between those of the film's equilibria with its two neighbouring solids. In rev-vdW-DF2's tests of this slab with Cl, CO and an adatom, a finer k-mesh than the energies' moved an energy of adsorption by up to 0.04 eV (2.2%), a wider cell (where the site was the same) by 0.02 eV (1.0%), and more held layers by 0.08 eV (4.1%), where the percentages are of those energies' mean size.", "method": "Plane-wave PAW DFT in our DFT code. rev-vdW-DF2 made the structures and vibrations, from starts that learned potentials proposed, and r²SCAN+rVV10, optB88-vdW and RPBE are single points on those structures. optB88-vdW is close kin to rev-vdW-DF2, so their agreement shows little, and RPBE has no dispersion, so it binds large fragments too weakly. A star marks what is adsorbed. Each fragment is alone in its cell on a clean face, where a film that grows is crowded and rough. Energies are electronic, with no zero-point energy unless they say so. The slab is Al32Ir32, with its lowest 32 atoms held, in a cell of 1.02 nm² by 22.5 Å, with a dipole correction. Its k-mesh is 2×2 shifted for structures and 3×3 for energies, which are extrapolated from a Gaussian smearing of 0.2 eV. Each energy had a search for lower electronic states. rev-vdW-DF2's also tested for a magnet, and the other methods have spin only where it found one. Wavenumbers are with the slab held still, so by the reduced mass the stretch of a bond to one of its atoms is too low, by up to about half where that atom is much the lighter. Reactants and products are each at their lowest found, and apart, from runs that aren't among those timed here. Atoms count as bonded within 1.22 times the sum of their covalent radii plus 0.1 Å, and hollows of different stacking aren't told apart.", "search": "The learned potential PET-MAD began 18 scans and 40 guesses with the bonds half made, and refined the lowest, which it also tried at 24 other places. Another learned potential climbed from 32 copies of the lowest tops. DFT tried 2 of the lowest paths, and a lower one may exist. Moves between sites and conformers are taken to be faster than the step. One calculator jumped between all these structures, which is the likely cause of any warning on its trajectory's energy.", "known_errors": ["Against 15 barriers of small molecules on Ru, Rh, Ir and NiAl, derived from measurements (three are those of functionals that match molecular beams, one of them RPBE), the mean absolute error was 0.41 eV (46% of the mean size) in rev-vdW-DF2, 0.50 (55%) in r²SCAN+rVV10, 0.35 (39%) in optB88-vdW and 0.16 (18%) in RPBE. On average rev-vdW-DF2 put the 7 from the gas 0.56 eV (77%) too low, the 5 splittings on the surface 0.29 eV (31%) too low and the 3 recombinations 0.28 eV (22%) too high. In rev-vdW-DF2, 29 differences between them of over 0.2 eV (0.87 on average) were 58% off, and 86% had the right sign. So rev-vdW-DF2 missed our pass mark (0.2 eV and 25%, with differences under 50% off and 85% right in sign). RPBE met it. Trends between faces are barely tested. No measured case had a halogen, a precursor or a large ligand, or was on Mo or a silicide.", "In all 26 whole reactions that were checked against tabulated enthalpies (of metal halides, carbonyls and RuO₄), all four methods put the way from the gaseous precursor to the film too far uphill, by a mean 1.6 to 1.9 eV a molecule (47% to 57% of the mean size). Their spread doesn't show this error, and how it's shared among the steps is unknown.", "A random 162 steps were searched again on PET-MAD alone, about three times as hard and from another seed. In rev-vdW-DF2 its top was over 0.1 eV lower (about 14% of a typical barrier) in 24, and that much higher in 11. Only 10 of the lower ones were converged saddles that lead to the products, and those were at most 0.5 eV lower.", "As a test of the program alone, VASP made r²SCAN+rVV10 single points on the same structures for 1099 steps of smaller fragments without spin. Its barriers differed from our DFT code's by a mean 0.004 eV (0.6% of their mean size), and by at most 0.03."], "outcome": "The top is a saddle that was converged on DFT's forces, with a negative curvature along its mode. DFT relaxations from its two sides gave the structures before and after it. Those could stop at 0.05 eV/Å, so either may be a shelf and no true minimum.", "top_above_the_reactants_eV": {"rev-vdW-DF2": 0.03, "r²SCAN+rVV10": 0.01, "optB88-vdW": 0.05, "RPBE": 0.03, "range": "0.04 eV, of values near zero (0.04 eV without RPBE)"}, "reaction_energy_eV": {"rev-vdW-DF2": -0.1, "r²SCAN+rVV10": -0.11, "optB88-vdW": -0.09, "RPBE": -0.11, "range": "0.02 eV, 20% of their mean size (0.02 eV without RPBE)", "signs": "agree"}, "rates": {"about": "By transition-state theory, at kT/h over the highest in free energy of the top and the two sides, with no tunnelling, diffusion or count of equivalent paths. Where two fragments meet, a constant is per site, and is to be multiplied by both coverages. The adsorbate's atoms vibrate harmonically on a rigid slab, with imaginary modes and those under 50 cm⁻¹ raised to that, which understates the entropy of what is loosely bound.", "°C": [200, 300, 400], "forward": {"rev-vdW-DF2_zero_point_change_to_the_top_eV": -0.05, "rev-vdW-DF2_prefactor_over_the_top_at_300_°C_per_s": "6.6e+12", "log10_rate_constant_per_s": {"rev-vdW-DF2": [13.0, 13.0, 13.0], "r²SCAN+rVV10": [13.0, 13.1, 13.1], "optB88-vdW": [12.7, 12.8, 12.8], "RPBE": [12.9, 12.9, 13.0], "range": [0.3, 0.3, 0.3], "range_without_RPBE": [0.3, 0.3, 0.3]}}, "backward": {"rev-vdW-DF2_zero_point_change_to_the_top_eV": -0.03, "rev-vdW-DF2_prefactor_over_the_top_at_300_°C_per_s": "3.2e+12", "log10_rate_constant_per_s": {"rev-vdW-DF2": [11.5, 11.6, 11.8], "r²SCAN+rVV10": [11.3, 11.6, 11.8], "optB88-vdW": [11.3, 11.5, 11.7], "RPBE": [11.3, 11.5, 11.7], "range": [0.2, 0.1, 0.1], "range_without_RPBE": [0.2, 0.1, 0.1]}}}, "in_rev-vdW-DF2": {"apart": {"IrH*": "Ir to 2 Al and 2 Ir", "Ir*": "Ir to 2 Al and 2 Ir", "H*": "H to 1 Ir"}, "along_the_path": {"before": {"eV_against_the_top_on_the_structures_mesh": -0.01, "parting_Ir1–H2_Å": 1.83, "bonded": "Ir to 2 Al and 2 Ir; H to 1 Ir"}, "top": {"eV_against_the_top_on_the_structures_mesh": 0.0, "parting_Ir1–H2_Å": 2.09, "bonded": "Ir to 2 Al and 2 Ir; H to 1 Ir"}, "after": {"eV_against_the_top_on_the_structures_mesh": -0.09, "parting_Ir1–H2_Å": 2.87, "bonded": "Ir to 2 Al and 2 Ir; H to 1 Ir"}}, "at_the_top": {"bonds_to_the_slab_Å": {"Ir1–Al(s)": [2.34, 2.34], "Ir1–Ir(s)": [2.66, 2.69], "H2–Ir(s)": [1.67]}, "bader_charge_e": -1.16, "bader_charges_e": {"Ir1": -1.05, "H2": -0.12}, "work_function_eV": {"clean": 5.22, "with_it": 5.04}, "d_band_centre_of_the_bonded_atoms_when_clean_eV": -1.69, "largest_move_of_a_slab_atom_Å": 0.27, "wavenumbers_cm-1": "309i 78 119 153 455 1764", "structure_Å": "Ir1 0.00 0.00 1.48; H2 -1.70 1.21 1.54; Al(s) -1.05 -1.42 -0.06; Al(s) 0.99 1.46 -0.06; Ir(s) -1.77 1.25 -0.12; Ir(s) 1.69 -1.19 -0.18"}}, "run_times": ["a search for a fragment's poses with the learned potential PET-MAD (66 atoms): 112 s on 16 vCPUs (Intel Xeon).", "a search for a step's saddles with the learned potential PET-MAD (66 atoms): 519 s on 16 vCPUs (AMD EPYC).", "rev-vdW-DF2 search for a saddle and its ends in our DFT code, with the learned potential PET-MAD choosing the steps (66 atoms): 289 s on 16 vCPUs (AMD EPYC).", "rev-vdW-DF2 relaxation of a slab in our DFT code (64 atoms): 18 s on 16 vCPUs (AMD EPYC).", "rev-vdW-DF2 single point on a slab in our DFT code, with a search for lower electronic states, 3 runs (64 to 66 atoms): 18 to 173 s each on 16 vCPUs (AMD EPYC).", "r²SCAN+rVV10 single point on a slab in our DFT code, with a search for lower electronic states, 2 runs (64 to 66 atoms): 67 to 78 s each on 16 vCPUs (AMD EPYC).", "optB88-vdW single point on a slab in our DFT code, with a search for lower electronic states, 2 runs (64 to 66 atoms): 24 to 47 s each on 16 vCPUs (AMD EPYC, Intel Xeon).", "RPBE single point on a slab in our DFT code, with a search for lower electronic states, 2 runs (64 to 66 atoms): 18 to 21 s each on 16 vCPUs (AMD EPYC).", "searches for saddles and their ends with a learned potential, and not DFT (66 atoms): 18 s on one shared H100.", "rev-vdW-DF2 force constants of an adsorbate by finite differences in our DFT code (66 atoms): 114 s on 16 vCPUs (AMD EPYC)."]}